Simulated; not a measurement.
{"formula": "SrZr6O2F22", "space_group": "P6_3mc", "property": "point defect", "of": {"defect": "Sr on Zr's site", "site": ["Zr", "6c", 0.1731, 0.8269, 0.3751]}, "method": {"name": "r²SCAN supercell at one k-point, searched from several starting structures in PBEsol, corrected for its size, and set against HSE06's band edges", "program": "VASP 6.6.1, with our DFT code for the band edges and the permittivity, and pydefect 0.10.1 for the correction"}, "notes": ["This Sr has no valence electron left to give once the defect's charge is −2, so at 0 the further holes are on the host's atoms. Only the nearest neighbours are listed, so longer bonds may be left out.", "The remaining notes are on the crystal's structure and ground state.", "The gap of a halide in r²SCAN is typically 25 to 35% too narrow, by our tests."], "caution": "Some of these results are doubtful; see the notes after them.", "values": {"stable_charges": null, "transition_levels": null, "formation_energy_with_fermi_level_at_valence_band_top_eV": null, "formation_energy_with_fermi_level_in_mid_gap_eV": null}, "structure": {"cell": {"a": 7.51, "c": 15.03}, "sites": [["Sr", "2b", "1/3", "2/3", 0.0069], ["Zr", "6c", 0.1731, 0.8269, 0.3751], ["Zr", "6c", 0.1791, 0.8209, 0.652], ["O", "2b", "1/3", "2/3", 0.3535], ["O", "2b", "1/3", "2/3", 0.6772], ["F", "2a", 0, 0, 0.3074], ["F", "6c", 0.1135, 0.8865, 0.118], ["F", "6c", 0.1244, 0.8756, 0.9275], ["F", "6c", 0.1971, 0.8029, 0.5148], ["F", "6c", 0.4918, 0.5082, 0.1143], ["F", "6c", 0.493, 0.507, 0.9114], ["F", "12d", 0.0019, 0.331, 0.7635]], "relaxed_in": "r²SCAN", "starting_structure": "a guess, made by putting other elements into another crystal's structure, and relaxing or resizing it with learned potentials"}, "ground_state": {"method": "r²SCAN", "program": "our DFT code", "energy_above_hull_meV_per_atom": 0, "magnetic_order": "none"}, "notes_on_the_results": {"notes": ["The perfect crystal gains by a distortion that a defect or a carrier set off in another calculation, so it is probably unstable at 0 K, and these numbers are for the undistorted form.", "Charges from 0 to −2 were calculated, in a supercell of 186 atoms whose images lie 13.0 Å apart. There, at one mean-value k-point, away from Γ, VASP relaxed ten defect structures with PBEsol, and then, with r²SCAN, the best at each charge that the defect held. A relaxation stops, often at its first step in the second functional, once it is predicted to gain under 4 meV more in the first or 8 meV in the second, and that gain is counted. One that runs out of steps may have up to 50 meV left. The size correction (after Kumagai and Oba) uses a static permittivity of 11 to 32 by axis. Of two sites it is on the one that is lowest at a charge of −2, by 0.09 eV in PBEsol. Its other charges were started only there, and on another site its levels may differ.", "The band edges are HSE06's, by our DFT code, 6.8 eV apart. Aligned by the mean electrostatic potential, HSE06's valence-band top lies 0.80 eV below r²SCAN's, and its conduction-band bottom 0.49 eV above r²SCAN's, whose gap is 5.48 eV with the supercell's settings. Unless it is said below, a deep level stays put while those edges move, so its depth changes by that edge's shift.", "The defect's levels aren't settled, since at a charge of 0 a run didn't finish or didn't settle.", "The study goes on without counting those runs of the defect, so none of the numbers below is settled. As the Fermi level rises through the gap, the defect's charge goes from 0 to −1, then −2. (0/−1) isn't settled: it comes out 0.43 eV above the valence-band top and 6.35 eV below the conduction-band bottom, but would move towards the trapped hole's level by as much as that one is too deep. The crossing (0/−2) doesn't depend on that, and lies 1.56 eV above the valence-band top. (−1/−2) lies 2.70 eV above the valence-band top and 4.07 eV below the conduction-band bottom: its hole traps itself on a single O (one with 1 Sr and 2 Zr neighbours). That comes from the closed shell's own orbital, counted from the band edge, which avoids the self-interaction that spreads such a carrier. This level moves with that edge, so HSE06's shift is no part of its depth.", "At a charge of −2, it has 8 F at 2.33 to 2.56 Å and 1 O at 2.44 Å, where Zr had 8 F at 2.09 to 2.47 Å and 1 O at 2.11 Å. At a charge of 0, it has 8 F at 2.31 to 2.54 Å and 1 O at 2.78 Å, where Zr had 8 F at 2.09 to 2.47 Å and 1 O at 2.11 Å, and one O atom has moved 0.7 Å away from the defect's site, and one F and one O have formed a bond of 1.48 Å. At a charge of −1 the defect has the trapped hole. 68% of its orbital is on one O, with 20% on one F nearby. The O's 2 bonds to Zr, of 1.98 Å, lengthen by 0.15 Å, and its bond to Sr, of 2.44 Å, lengthens by 0.09 Å.", "Formation energy, not settled: 2.28 eV with the Fermi level in mid-gap (5.93 eV at the valence-band top and −4.49 eV at the conduction-band bottom), under the conditions of growth that favour the defect most, with chemical potentials, counted from the elements at 0 K, of −7.68 eV for Sr and −9.40 eV for Zr, in equilibrium with O₂ gas at 1000 K and 1 bar, solid ZrF₄ from the Materials Project and solid SrZrF₆ from the Materials Project. Under the conditions that favour it least, it costs 4.88 eV more. Where the energy is below zero, the defect would form until it had moved the Fermi level.", "At a charge of −1 the defect can capture an electron from the conduction-band bottom, which frees 4.07 eV. Its luminescence isn't settled, since its levels aren't, so these numbers are only for information. The atoms then move, by 3.7 amu^½ Å in mass-weighted distance, and give 2.09 eV to phonons, so the emission peaks at 1.98 eV. Of that relaxation, 0.41 eV is the correction for the cell's size, mostly for the ions' polarisation beyond it. The motion and its forces are only those within the cell. By the forces that set off that motion, the phonons' mean energy is 55 meV, and so the Huang–Rhys factor is 38. That makes the band 0.80 eV wide at half its height in the cold, and 0.90 eV at 300 K. The two states' parabolas cross 0.47 eV up, which is the classical barrier to capture without light. Any error in HSE06's gap passes into these energies.", "At a charge of 0 at least one starting structure didn't settle, or rearranged the whole cell, and is left out. No run was made at a positive charge, since the search stops where PBEsol shows no level of the defect's own for more holes, so such a state isn't ruled out."], "on_the_method": {"known_error": "This sort of defect wasn't checked systematically, but donors' levels deeper than 0.1 eV were 0.4 eV from measured ones on average, and anion vacancies' 0.6 eV; formation energies were 0.5 eV off for Schottky and Frenkel pairs, nearly all in halides, and a like calculation of neutral oxygen vacancies was 0.8 eV off."}}, "run_times": {"this_property": ["Our DFT code, r²SCAN single point (62 atoms, 18 k-points): 38 s on 4 vCPUs (AMD EPYC).", "Our DFT code, HSE06 single point with band energies (62 atoms, 18 k-points, bands at 1 k-point): 3.6 min on 32 vCPUs (AMD EPYC).", "Our DFT code, r²SCAN single point with band energies (62 atoms, 32 k-points, bands at 4 k-points): 21 s on 16 vCPUs (AMD EPYC).", "Our DFT code, r²SCAN DFPT Γ-point phonons, permittivity and Born charges with their ground state (62 atoms, 18 k-points, further k-points of its own for the field's response): 4.3 min on 16 vCPUs (AMD EPYC).", "pydefect, finite-size charge corrections, 16 runs: 2 to 5 s each on 4 vCPUs, summing to 58 s.", "Its runs, timed or not, include those on the perfect crystal, and any on an element, but not those behind its hull of competing phases."]}}